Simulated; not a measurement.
{"formula": "CaTaBO5", "space_group": "C2/c", "property": "orbital make-up of the electronic states", "method": {"name": "r²SCAN, with Löwdin's projections of the states", "program": "our DFT code", "known_error": "In our tests on 61 crystals, our DFT code and VASP agreed within 0.05 eV on a centre and 1 point on a share nine times in ten, but another choice of orbitals often changes a share by 10 to 60% of itself, and typically moves a centre by 0.1 eV, or by 0.3 for an early metal's d and 0.7 for a metal's p."}, "notes": ["Our DFT code projects the states on free atoms' orbitals, made orthogonal by Löwdin's method, and our own script averages over energy, so counts and shares are approximate.", "A shell's centre is the mean energy of the middle 80% of its filled states, over all its element's atoms, and its marks are the means around their 10% and 90% points. Its count includes its share of the bonds, so a formally empty shell has one too.", "What a shell has below the lowest energy that is counted, as in the 2s bands of N, O and F, is left out, so its count can be short.", "Energies are from the valence-band top, and states are counted down to −12 eV. A shell may have gaps between its marks, so its centre is a mean and needn't be a level. Weight in a distant band can pull a mark far out, and the centre too.", "The shares of the highest filled and the lowest empty state are means over any states that are degenerate with them. Those within 0.3 eV can differ, since a flatter band nearby can outweigh that state.", "The rest of the states lies in shells that aren't named, such as most elements' outer s, or in no orbital, as between the atoms. Most metals' empty p shells aren't projected on, so their neighbours' counts and shares take in part of that weight.", "The empty d shell of Ca is projected on for the shares, and not for the counts.", "The d shell of Ca is wide enough to take in part of the neighbours' states, so its weight in the filled states can be too high.", "These states are calculated without spin–orbit coupling, which would split Ta 5d.", "The remaining notes are on the crystal's structure and ground state.", "In a wide-gap oxide of Ti, V, Nb, Ta, Mo or W, the gap in r²SCAN is typically 0 to 15% below the measured edge of absorption, by our tests."], "structure": {"cell": {"a": 6.432, "b": 8.408, "c": 7.173, "beta": 114.37}, "sites": [["Ca", "4e", 0, 0.3428, 0.25], ["Ta", "4a", 0, 0, 0], ["B", "4e", 0, 0.6833, 0.25], ["O", "4e", 0, 0.0818, 0.25], ["O", "8f", 0.0958, 0.2146, 0.6321], ["O", "8f", 0.1786, 0.4246, 0.8969]], "relaxed_in": "r²SCAN", "starting_structure": "a calculated one from the Alexandria database"}, "values": {"filled_shells": {"Ta 5d": {"electrons_per_atom": 2.4, "centre_eV": -3.87, "lower_mark_eV": -6.1, "upper_mark_eV": -1.5}, "B 2p": {"electrons_per_atom": 1.0, "centre_eV": -4.75, "lower_mark_eV": -5.6, "upper_mark_eV": -3.1}, "O 2p": {"electrons_per_atom": 5.0, "centre_eV": -2.42, "lower_mark_eV": -5.5, "upper_mark_eV": -0.4}}, "shares_within_0.3_eV_of_the_valence_band_top_percent": {"O 2p": 96, "Ca 3d": 2, "Ta 5d": 1, "the rest": 2}, "shares_within_0.3_eV_of_the_conduction_band_bottom_percent": {"Ta 5d": 77, "O 2p": 14, "Ca 3d": 3, "B 2p": 2, "the rest": 4}, "shares_of_the_highest_filled_state_percent": {"O 2p": 97, "Ca 3d": 1, "Ta 5d": 1, "the rest": 1}, "shares_of_the_lowest_empty_state_percent": {"Ta 5d": 74, "O 2p": 14, "Ca 3d": 5, "B 2p": 1, "the rest": 7}}, "ground_state": {"method": "r²SCAN", "program": "our DFT code", "energy_above_hull_meV_per_atom": 89, "magnetic_order": "none"}, "run_times": {"this_property": ["Our DFT code, r²SCAN single point with density of states, 2 runs (16 atoms, 100 k-points, 1,296-point k-mesh for the density of states): 23 to 26 s each on 16 vCPUs (AMD EPYC).", "Of these, the runs added for the analysis of the shells (methods run: r²SCAN) used 6.9 vCPU-minutes.", "Of these, the runs added for the analysis of the band edges (methods run: r²SCAN) used 6.1 vCPU-minutes.", "A calculation may also rest on runs that weren't added for it."]}}